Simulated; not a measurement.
{"formula": "K2UZr2Se6", "space_group": "C2/m", "property": "altermagnetism and spin splitting", "method": {"name": "r²SCAN+rVV10", "program": "dft", "known_error": "Its classing of a given order agreed with a second analysis for all 137 antiferromagnets in our tests, so it is as sure as the calculated order and structure."}, "notes": ["These values belong to the calculated collinear order, which may well not be the real one, and another order would have others.", "The values leave out spin–orbit coupling.", "The remaining notes are on the crystal's structure and ground state.", "A partly filled 5f shell has several states in r²SCAN, and a calculation can end in one that is up to 0.1 eV per atom above the lowest, with another gap and another ranking of the magnetic orders. In our tests, r²SCAN's volumes for metals with moments on uranium ran from 4% too small to 7% too large.", "The moments on uranium are the spins alone, without the orbital moment, which opposes the spin and is usually as large or larger. The real moments on uranium, and their order, may be quite different, and in many such metals they vanish.", "DFT can miss strong correlation in the 5f bands of uranium, so the real states at the Fermi level may be quite different.", "r²SCAN+rVV10 can give a metal moments that are too large, or that the real one lacks, and can choose the wrong order."], "caution": "The crystal's structure or ground state is in some doubt; see the notes after the results.", "values": {"is_altermagnet": false, "largest_spin_moment_within_a_sphere_μB": 2.42}, "structure": {"cell": {"a": 6.809, "b": 11.904, "c": 8.105, "beta": 105.87}, "sites": [["K", "4g", 0, 0.1621, 0], ["U", "2c", 0, 0, 0.5], ["Zr", "4h", 0, 0.3329, 0.5], ["Se", "4i", 0.2882, 0, 0.2945], ["Se", "8j", 0.2416, 0.1747, 0.7046]], "relaxed_in": "r²SCAN+rVV10", "starting_structure": "a calculated one from the Alexandria database"}, "ground_state": {"method": "r²SCAN+rVV10", "program": "dft", "energy_above_hull_meV_per_atom": 27, "magnetic_order": "antiferromagnetic", "kind_of_order_is_decided_in_this_method": false}, "notes_on_the_results": {"notes": ["In the calculated order, spins are parallel out to 6.86 Å, and opposed in all of the U–U pairs at 8.10 Å and in all at 9.05 Å. The real crystal's pattern can be another.", "It isn't an altermagnet, since a translation takes one spin's atoms to the other's, which makes the two spins' bands the same at every k-point. None of the orders that were searched is one.", "The remaining notes are on the crystal's structure and ground state.", "The magnetic order is undecided, since the lowest states are too close to rank with confidence."]}}